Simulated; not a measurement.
{"formula": "W4MoO12", "space_group": "P1", "property": "orbital make-up of the electronic states", "method": {"name": "r²SCAN+U (U = 3 eV on W and 2.7 eV on Mo), with Löwdin's projections of the states", "program": "our DFT code", "known_error": "In our tests on eleven compounds of Cr to Ni, VASP's U, which acts on other orbitals than our DFT code's, gave the d states 1 to 9 points more of the valence edge, in one made the lowest empty state another band's, and moved the d states' centre up by up to 0.4 eV and the anion's p down by up to 0.6 in the five where those were compared, while another choice of orbitals often changes a share by 10 to 60% of itself."}, "notes": ["Our DFT code projects the states on free atoms' orbitals, made orthogonal by Löwdin's method, and our own script averages over energy, so counts and shares are approximate.", "A shell's centre is the mean energy of the middle 80% of its filled states, over all its element's atoms, and its marks are the means around their 10% and 90% points. Its count includes its share of the bonds, so a formally empty shell has one too.", "What a shell has below the lowest energy that is counted, as in the 2s bands of N, O and F, is left out, so its count can be short.", "Energies are from the valence-band top, and states are counted down to −12 eV. A shell may have gaps between its marks, so its centre is a mean and needn't be a level. Weight in a distant band can pull a mark far out, and the centre too.", "The U lowers the filled states of the shell that it acts on and raises the empty ones, so these figures depend on its size.", "The shares of the highest filled and the lowest empty state are means over any states that are degenerate with them. Those within 0.3 eV can differ, since a flatter band nearby can outweigh that state.", "The rest of the states lies in shells that aren't named, such as most elements' outer s, or in no orbital, as between the atoms. Most metals' empty p shells aren't projected on, so their neighbours' counts and shares take in part of that weight.", "These states are calculated without spin–orbit coupling, which would split W 5d.", "The remaining notes are on the crystal's structure and ground state.", "The gap in r²SCAN+U may be too narrow, but a U on Mo or W can also open a gap in a crystal that is really a metal.", "The magnetic orders were compared without spin–orbit coupling, which is strong on W, and can change which is lowest.", "r²SCAN+U can choose the wrong magnetic order, or give one to a crystal that really has none.", "With a U, an order of the d orbitals can distort a crystal far more than it really does."], "caution": "The crystal's structure or ground state is in some doubt; see the notes after the results.", "structure": {"cell": {"a": 6.496, "b": 6.518, "c": 10.593, "alpha": 87.97, "beta": 87.74, "gamma": 71.73}, "sites": [["W", "1a", 0, 0, 0], ["W", "1a", 0.003, 0.0244, 0.4814], ["W", "1a", 0.2497, 0.2457, 0.7493], ["W", "1a", 0.2733, 0.2625, 0.2377], ["W", "1a", 0.4897, 0.5136, 0.5048], ["W", "1a", 0.5047, 0.5158, 0.9813], ["W", "1a", 0.7503, 0.7451, 0.2486], ["W", "1a", 0.7715, 0.763, 0.7377], ["Mo", "1a", 0.5021, 0.0166, 0.4929], ["Mo", "1a", 0.9977, 0.5012, 0.9987], ["O", "1a", 0.0303, 0.5322, 0.1941], ["O", "1a", 0.0434, 0.1699, 0.3406], ["O", "1a", 0.1429, 0.188, 0.0856], ["O", "1a", 0.1521, 0.0443, 0.8507], ["O", "1a", 0.1786, 0.1524, 0.5862], ["O", "1a", 0.2094, 0.7031, 0.0229], ["O", "1a", 0.295, 0.8073, 0.4662], ["O", "1a", 0.3248, 0.3578, 0.9062], ["O", "1a", 0.3472, 0.4654, 0.6467], ["O", "1a", 0.3584, 0.3303, 0.4051], ["O", "1a", 0.4667, 0.353, 0.1444], ["O", "1a", 0.4748, 0.9817, 0.2966], ["O", "1a", 0.5284, 0.0421, 0.7114], ["O", "1a", 0.5489, 0.6569, 0.8383], ["O", "1a", 0.6384, 0.6997, 0.5832], ["O", "1a", 0.6538, 0.553, 0.3452], ["O", "1a", 0.6811, 0.648, 0.0839], ["O", "1a", 0.7038, 0.2123, 0.5239], ["O", "1a", 0.8015, 0.3004, 0.9675], ["O", "1a", 0.8179, 0.8703, 0.4077], ["O", "1a", 0.8491, 0.9563, 0.1485], ["O", "1a", 0.863, 0.814, 0.9059], ["O", "1a", 0.9613, 0.8576, 0.6449], ["O", "1a", 0.9775, 0.4699, 0.7792]], "relaxed_in": "r²SCAN+U (U = 3 eV on W and 2.7 eV on Mo)", "starting_structure": "a calculated one from the Alexandria database"}, "values": {"filled_shells": {"W 5d": {"electrons_per_atom": 3.2, "centre_eV": -5.3, "lower_mark_eV": -8.0, "upper_mark_eV": -0.7}, "Mo 4d": {"electrons_per_atom": 3.8, "centre_eV": -4.45, "lower_mark_eV": -7.6, "upper_mark_eV": -1.6}, "O 2p": {"electrons_per_atom": 4.9, "centre_eV": -4.82, "lower_mark_eV": -7.6, "upper_mark_eV": -2.7}}, "shares_within_0.3_eV_of_the_valence_band_top_percent": {"W 5d": 59, "O 2p": 34, "Mo 4d": 3, "the rest": 4}, "shares_within_0.3_eV_of_the_conduction_band_bottom_percent": {"W 5d": 87, "O 2p": 11, "the rest": 1}, "shares_of_the_highest_filled_state_percent": {"W 5d": 58, "O 2p": 38, "Mo 4d": 1, "the rest": 3}, "shares_of_the_lowest_empty_state_percent": {"W 5d": 92, "O 2p": 6, "the rest": 1}}, "ground_state": {"method": "r²SCAN+U", "program": "our DFT code", "energy_above_hull_meV_per_atom": 127, "magnetic_order": "antiferromagnetic"}, "notes_on_the_results": {"notes": ["The remaining notes are on the crystal's structure and ground state.", "The crystal's relaxation began in space group I4/mmm with 17 atoms in the primitive cell, and didn't keep that symmetry.", "Against the structure on which the magnetic orders were first compared, the lowest one's relaxation shifts atoms by up to 0.17 Å.", "The electrons with a U may settle in several states, and this is the lowest that a search found in this cell.", "A U works against bonds between atoms of Mo or W, and favours moments in their place: in our tests with r²SCAN, it removed the pairs of MoO₂'s measured structure, and took the real La₂Mo₂O₇ from 9 to 67 meV per atom above the hull. Here such atoms have moments and lie near enough to bond, so those moments, the structure and any gap may be false, and the crystal may seem more stable than it is."]}, "run_times": {"this_property": ["Our DFT code, r²SCAN+U single point with density of states (68 atoms, 36 k-points, 288-point k-mesh for the density of states, spin-polarised): 27 min on 16 vCPUs (AMD EPYC)."]}}